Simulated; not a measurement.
{"formula": "PdCuZnGa", "space_group": "F-43m", "property": "orbital make-up of the electronic states", "method": {"name": "r²SCAN, with Löwdin's projections of the states", "program": "our DFT code", "known_error": "In our tests on 61 crystals, our DFT code and VASP agreed within 0.05 eV on a centre and 1 point on a share nine times in ten, but another choice of orbitals often changes a share by 10 to 60% of itself, and typically moves a centre by 0.1 eV, or by 0.3 for an early metal's d and 0.7 for a metal's p."}, "notes": ["Our DFT code projects the states on free atoms' orbitals, made orthogonal by Löwdin's method, and our own script averages over energy, so counts and shares are approximate.", "A shell's centre is the mean energy of the middle 80% of its filled states, over all its element's atoms, and its marks are the means around their 10% and 90% points. Its count includes its share of the bonds, so a formally empty shell has one too.", "In our tests against measurement (in arXiv:1505.05245 and arXiv:2007.11150), r²SCAN put the d states of Zn and Cd 1.6 to 3.2 eV too high.", "Energies are from the Fermi level, and states are counted down to −12 eV, or −17 for Zn 3d, Ga 4s and Ga 4p. A shell may have gaps between its marks, so its centre is a mean and needn't be a level. Weight in a distant band can pull a mark far out, and the centre too.", "Densities of states are of both spins, and are converged to about 5%, except beside narrow peaks and in dips. Those at the Fermi level are averaged over about 0.1 eV, so beside a steep edge they take in its tail.", "The rest of the states lies in shells that aren't named, such as most elements' outer s, or in no orbital, as between the atoms. Most metals' empty p shells aren't projected on, so their neighbours' counts and shares take in part of that weight."], "values": {"filled_shells": {"Pd 4d": {"electrons_per_atom": 9.4, "centre_eV": -3.76, "lower_mark_eV": -5.9, "upper_mark_eV": -2.1}, "Cu 3d": {"electrons_per_atom": 9.8, "centre_eV": -3.47, "lower_mark_eV": -4.6, "upper_mark_eV": -2.6}, "Zn 3d": {"electrons_per_atom": 10.0, "centre_eV": -7.83, "lower_mark_eV": -8.1, "upper_mark_eV": -7.1}, "Ga 4s": {"electrons_per_atom": 1.3, "centre_eV": -7.45, "lower_mark_eV": -9.8, "upper_mark_eV": -2.0}, "Ga 4p": {"electrons_per_atom": 2.9, "centre_eV": -3.88, "lower_mark_eV": -7.7, "upper_mark_eV": -0.6}}, "states_at_the_fermi_level_per_eV_per_atom": 0.27, "mean_states_per_eV_per_atom_in_ranges_from_the_fermi_level": {"−1.5 to 0 eV": 0.36, "−0.3 to 0 eV": 0.28, "0 to 0.3 eV": 0.26, "0 to 1.5 eV": 0.22}, "shares_at_the_fermi_level_percent": {"Ga 4p": 39, "Pd 4d": 19, "Cu 3d": 8, "Ga 4s": 7, "Zn 3d": 1, "the rest": 26}, "states_at_the_fermi_level_per_eV_per_atom_of_its_element": {"Pd 4d": 0.2, "Cu 3d": 0.083, "Zn 3d": 0.009, "Ga 4s": 0.079, "Ga 4p": 0.42}}, "structure": {"cell": {"a": 6.008}, "sites": [["Pd", "4a", 0, 0, 0], ["Cu", "4b", 0.5, 0.5, 0.5], ["Zn", "4c", 0.25, 0.25, 0.25], ["Ga", "4d", 0.75, 0.75, 0.75]], "relaxed_in": "r²SCAN", "starting_structure": "a calculated one from the Open Quantum Materials Database"}, "ground_state": {"method": "r²SCAN", "program": "our DFT code", "energy_above_hull_meV_per_atom": 47, "magnetic_order": "none"}, "notes_on_the_results": {"notes": ["Within 1.5 eV of the Fermi level the density of states, per eV and atom and averaged over about 0.1 eV, is highest (0.51) at −1.45 eV. It stays above half of that from −1.83 to +0.23 eV, which reaches beyond those 1.5 eV. Within 1.5 eV of the Fermi level it is lowest (0.17) at the upper end of that range."]}, "run_times": {"this_property": ["Our DFT code, r²SCAN single point with density of states (4 atoms, 10×10×10 k-mesh, 19×19×19 k-mesh for the density of states): 16 s on 4 vCPUs (AMD EPYC)."]}}